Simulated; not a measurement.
{"formula": "C12H14N2O7S", "space_group": "P-1", "property": "band gap", "method": {"name": "HSE06, without phonons or spin–orbit coupling, but for the values that name the coupling", "program": "dft", "known_error": ""}, "notes": ["Coordinates of k are in the reciprocal axes of the conventional cell."], "values": {"band_gap_eV": 3.31, "gap_type": "indirect, but nearly direct", "valence_top_at": "zone-boundary point k = (0, 0, 0.5)", "conduction_bottom_at": "zone-boundary point k = (0.5, 0.5, 0.5)", "least_direct_gap_eV": 3.32, "least_direct_gap_at": "zone-boundary point k = (0, 0.5, 0)", "band_gap_with_spin_orbit_eV": 3.31}, "structure": {"cell": {"a": 6.946, "b": 8.349, "c": 12.105, "alpha": 78.61, "beta": 75.68, "gamma": 79.82}, "sites": [["C", "2i", 0.1522, -0.0014, 0.1011], ["C", "2i", 0.2233, 0.2506, 0.9814], ["C", "2i", 0.2196, 0.0331, 0.5849], ["C", "2i", 0.2293, 0.8371, 0.4529], ["C", "2i", 0.2386, 0.19, 0.6021], ["C", "2i", 0.2527, 0.9075, 0.0133], ["C", "2i", 0.2512, 0.0004, 0.4715], ["C", "2i", 0.2914, 0.3115, 0.5092], ["C", "2i", 0.3023, 0.1247, 0.3782], ["C", "2i", 0.3249, 0.1672, 0.8914], ["C", "2i", 0.3245, 0.2775, 0.3967], ["C", "2i", 0.3376, 0.9976, 0.9063], ["H", "2i", 0.0213, 0.4608, 0.2368], ["H", "2i", 0.0593, 0.2323, 0.1451], ["H", "2i", 0.0796, 0.9439, 0.1864], ["H", "2i", 0.195, 0.5646, 0.7639], ["H", "2i", 0.1632, 0.8166, 0.6463], ["H", "2i", 0.2012, 0.3829, 0.9764], ["H", "2i", 0.2109, 0.2149, 0.6896], ["H", "2i", 0.23, 0.6781, 0.1106], ["H", "2i", 0.2342, 0.7122, 0.3341], ["H", "2i", 0.3057, 0.4326, 0.5237], ["H", "2i", 0.3236, 0.1, 0.2914], ["H", "2i", 0.359, 0.6814, 0.9686], ["H", "2i", 0.3945, 0.2368, 0.8105], ["H", "2i", 0.4124, 0.9305, 0.836], ["O", "2i", 0.054, 0.5909, 0.8011], ["O", "2i", 0.169, 0.9179, 0.6769], ["O", "2i", 0.1869, 0.7235, 0.5328], ["O", "2i", 0.2065, 0.5574, 0.2797], ["O", "2i", 0.2578, 0.8233, 0.3431], ["O", "2i", 0.4358, 0.3562, 0.174], ["O", "2i", 0.4474, 0.4963, 0.7034], ["N", "2i", 0.1409, 0.1631, 0.0817], ["N", "2i", 0.2622, 0.7413, 0.0293], ["S", "2i", 0.3888, 0.4322, 0.2775]], "relaxed_in": "r²SCAN+rVV10", "starting_structure": "a measured one from the Crystallography Open Database"}, "ground_state": {"method": "r²SCAN+rVV10", "program": "dft", "energy_above_hull_meV_per_atom": 175, "band_gap_eV": 2.5, "magnetic_order": "none"}, "notes_on_the_results": {"notes": ["Spin–orbit coupling doesn't change the gap in r²SCAN on this structure, and so is taken not to change HSE06's.", "The remaining notes are on the crystal's structure and ground state.", "Its volume ends 6% smaller than in the measured structure from which it began. The calculation leaves out thermal and zero-point expansion."]}, "run_times": {"this_property": ["HSE06 single point with band energies (72 atoms, 18 k-points, bands at 6 k-points): 77 s on 32 vCPUs (Intel Xeon).", "r²SCAN single point, 2 runs (72 atoms): 12 s (18 k-points) and 43 s (72 k-points) on 16 vCPUs (Intel Xeon).", "r²SCAN single point with band energies, 2 runs (72 atoms, 18 k-points): 48 s (bands at 68 k-points) and 91 s (bands at 96 k-points) on 16 vCPUs (Intel Xeon).", "r²SCAN+SOC single point with band energies (72 atoms, 18 k-points, with a search for the band edges over many further k-points): 46 s on 16 vCPUs (AMD EPYC).", "Together these used 1.8 vCPU-hours.", "Of these, the runs added for a study of the band edges with spin–orbit coupling (methods run: r²SCAN, r²SCAN+SOC) used 64 vCPU-minutes.", "A calculation may also rest on runs that weren't added for it."]}}